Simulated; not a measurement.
{"formula": "KCeSiS4", "space_group": "P2_1", "property": "band gap", "method": {"name": "HSE06, without phonons or spin–orbit coupling", "program": "dft", "known_error": "We have no test on such magnets, and in our tests on 44 magnetic insulators of 3d metals HSE06 missed the measured gap by 0.7 eV on average."}, "notes": ["The least direct gap is taken within one spin.", "Coordinates of k are in the reciprocal axes of the conventional cell.", "The remaining notes are on the crystal's structure and ground state.", "r²SCAN leaves the 4f electron of trivalent Ce at the Fermi level, which can make an insulator a metal. A partly filled 4f shell has several states in r²SCAN, and a calculation can end in one that is up to 0.1 eV per atom above the lowest.", "r²SCAN+rVV10 can choose the wrong magnetic order, or give one to a crystal that really has none."], "caution": "The crystal's structure or ground state is in some doubt; see the notes after the results.", "structure": {"cell": {"a": 6.536, "b": 6.608, "c": 8.562, "beta": 107.62}, "sites": [["K", "2a", 0.2253, 0, 0.4328], ["Ce", "2a", 0.2663, 0.0172, 0.9456], ["Si", "2a", 0.2876, 0.4887, 0.1874], ["S", "2a", 0.0935, 0.4893, 0.3429], ["S", "2a", 0.1003, 0.4556, 0.9366], ["S", "2a", 0.4829, 0.7516, 0.2205], ["S", "2a", 0.4852, 0.7495, 0.7659]], "relaxed_in": "r²SCAN+rVV10", "starting_structure": "a calculated one from the Materials Project"}, "values": {"band_gap_eV": 3.5, "gap_type": "indirect", "valence_top_at": "Γ", "conduction_bottom_at": "zone-boundary point k = (0.5, 0, 0)", "least_direct_gap_eV": 3.53, "least_direct_gap_at": "zone-boundary point k = (0.5, 0, 0)"}, "measured": ["Measured: band gap 2.68 eV (powder, diffuse reflectance)."], "ground_state": {"method": "r²SCAN+rVV10", "program": "dft", "energy_above_hull_meV_per_atom": 0, "band_gap_eV": 0.95, "magnetic_order": "ferromagnetic", "kind_of_order_is_decided_in_this_method": false}, "notes_on_the_results": {"notes": ["Both edges belong to the majority spin.", "The remaining notes are on the crystal's structure and ground state.", "The magnetic order is undecided, since the lowest states are too close to rank with confidence.", "The gap depends on the order: in r²SCAN+rVV10 and on the same k-points, another state, with opposed spins and no net moment, has a gap that is 0.06 eV wider."]}, "run_times": {"this_property": ["HSE06 single point with band energies (14 atoms, 24 k-points, bands at 7 k-points, spin-polarised): 22 min on 16 vCPUs (AMD EPYC)."]}}